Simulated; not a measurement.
{"material": "amorphous Ho₀.₈Ta₀.₂O₁.₇ on GaN", "family": "amorphous insulators on GaN and silicon carbide", "design": {"channel": "GaN", "host": "Ho", "guest": "Ta", "share": 0.2, "nitrogen": 0}, "what": "one periodic stack of amorphous Ho₀.₈Ta₀.₂O₁.₇ and GaN(0001), with two interfaces", "formula": "Ga120Ho32Ta8H18N120O77", "method": "Quenched from the melt with the learned potential PET-MAD, and partly relaxed in r²SCAN (our DFT code) with the channel's inner planes held. The barriers use this stack's line-up, HSE06 edges for the channel, and dielectric-dependent PBE0 edges for the vibrating glass. The channel is two mirrored halves, whose backs are capped with hydrogen and face each other across a gap.", "check_against_measurements": {"summary": "Barriers for holes were compared with 18 photoemission values from three groups, mostly of simple oxides on GaN. A change of insulator within one group's values was 0.63 eV off, against 1.03 eV for predicting no change, but among the metal oxides alone it was hardly better than predicting no change. Barriers for electrons failed the same check (1.6 eV off, no better than no change), and oxynitrides, the interface's own dipole and the other properties are unchecked.", "properties": {"barrier for holes": {"bar": "missed, with an error in a change of 0.63 eV, where 0.5 was allowed and predicting no change gives 1.03", "least_change_taken_as_resolved": "0.65 eV"}}, "failed": {"barrier for electrons": "an error in a change of 1.63 eV, against a bar of 0.50 and 1.60 for predicting no change"}}, "caveats": ["The learned potential treated Ho as Y. DFT has Ho with its 4f shell in the core, so the edges leave out any 4f levels.", "The hybrid's gaps of these glasses can miss those of real films by about 2 eV either way. Silica's is 9.9 eV against a measured 8.9 (Afanas'ev and Stesmans, 2000), and MgO's barriers on GaN are 2.3 eV for holes and 0.1 for electrons, against a measured 1.2 and 2.8 (Supardan and colleagues, 2019)."], "caution": "Some of these results are doubtful; see the notes after them.", "quench_ps": 13.8, "barriers_ev": {"electrons": 1.853, "holes": 0.855}, "r2scan_gap_at_one_k_point_ev": 2.342, "largest_force_left_ev_angstrom": 0.097, "structure_from_learned_potential": {"lattice_angstrom": [[9.567, 5.524, 0.0], [-9.567, 5.524, 0.0], [0.0, 0.0, 47.855]], "sites_fractional": [["Ga", 0.997, 0.5019, 0.588], ["Ga", 0.1689, 0.844, 0.587], ["Ga", 0.0017, 0.0065, 0.5843], ["Ga", 0.1644, 0.3362, 0.5851], ["Ga", 0.3293, 0.6706, 0.5876], ["Ga", 0.3318, 0.1754, 0.5854], ["Ga", 0.5026, 0.5049, 0.5771], ["Ga", 0.6687, 0.839, 0.5868], ["Ga", 0.5005, 0.0033, 0.5898], ["Ga", 0.6659, 0.33, 0.5885], ["Ga", 0.8267, 0.6609, 0.5842], ["Ga", 0.8331, 0.1695, 0.5871], ["N", 0.1637, 0.6713, 0.5739], ["N", 0.3374, 0.0082, 0.5738], ["N", 0.1668, 0.1717, 0.5712], ["N", 0.3342, 0.506, 0.5727], ["N", 0.4986, 0.8364, 0.5744], ["N", 0.5044, 0.3377, 0.5722], ["N", 0.6669, 0.6736, 0.5709], ["N", 0.8326, 0.0035, 0.5723], ["N", 0.664, 0.1647, 0.5736], ["N", 0.8299, 0.496, 0.5728], ["N", 0.9969, 0.8331, 0.5733], ["N", 0.9983, 0.3381, 0.573], ["Ga", 0.1655, 0.6669, 0.5328], ["Ga", 0.3347, 0.0006, 0.5327], ["Ga", 0.1668, 0.1672, 0.5312], ["Ga", 0.3312, 0.5009, 0.5311], ["Ga", 0.4998, 0.8344, 0.5331], ["Ga", 0.5012, 0.3315, 0.5311], ["Ga", 0.6689, 0.67, 0.5304], ["Ga", 0.8331, 0.0009, 0.532], ["Ga", 0.666, 0.1657, 0.5329], ["Ga", 0.833, 0.4983, 0.5323], ["Ga", 0.0004, 0.8335, 0.5322], ["Ga", 0.9987, 0.3338, 0.5323], ["N", 0.0, 0.5, 0.5187], ["N", 0.1667, 0.8333, 0.5187], ["N", 0.0, 0.0, 0.5187], ["N", 0.1667, 0.3333, 0.5187], ["N", 0.3333, 0.6667, 0.5187], ["N", 0.3333, 0.1667, 0.5187], ["N", 0.5, 0.5, 0.5187], ["N", 0.6667, 0.8333, 0.5187], ["N", 0.5, 0.0, 0.5187], ["N", 0.6667, 0.3333, 0.5187], ["N", 0.8333, 0.6667, 0.5187], ["N", 0.8333, 0.1667, 0.5187], ["Ga", 0.0, 0.5, 0.4778], ["Ga", 0.1667, 0.8333, 0.4778], ["Ga", 0.0, 0.0, 0.4778], ["Ga", 0.1667, 0.3333, 0.4778], ["Ga", 0.3333, 0.6667, 0.4778], ["Ga", 0.3333, 0.1667, 0.4778], ["Ga", 0.5, 0.5, 0.4778], ["Ga", 0.6667, 0.8333, 0.4778], ["Ga", 0.5, 0.0, 0.4778], ["Ga", 0.6667, 0.3333, 0.4778], ["Ga", 0.8333, 0.6667, 0.4778], ["Ga", 0.8333, 0.1667, 0.4778], ["N", 0.1667, 0.6667, 0.4644], ["N", 0.3333, 1.0, 0.4644], ["N", 0.1667, 0.1667, 0.4644], ["N", 0.3333, 0.5, 0.4644], ["N", 0.5, 0.8333, 0.4644], ["N", 0.5, 0.3333, 0.4644], ["N", 0.6667, 0.6667, 0.4644], ["N", 0.8333, 1.0, 0.4644], ["N", 0.6667, 0.1667, 0.4644], ["N", 0.8333, 0.5, 0.4644], ["N", 0.0, 0.8333, 0.4644], ["N", 1.0, 0.3333, 0.4644], ["Ga", 0.1667, 0.6667, 0.4235], ["Ga", 0.3333, 1.0, 0.4235], ["Ga", 0.1667, 0.1667, 0.4235], ["Ga", 0.3333, 0.5, 0.4235], ["Ga", 0.5, 0.8333, 0.4235], ["Ga", 0.5, 0.3333, 0.4235], ["Ga", 0.6667, 0.6667, 0.4235], ["Ga", 0.8333, 1.0, 0.4235], ["Ga", 0.6667, 0.1667, 0.4235], ["Ga", 0.8333, 0.5, 0.4235], ["Ga", 0.0, 0.8333, 0.4235], ["Ga", 1.0, 0.3333, 0.4235], ["N", 0.0, 0.5, 0.4101], ["N", 0.1667, 0.8333, 0.4101], ["N", 0.0, 0.0, 0.4101], ["N", 0.1667, 0.3333, 0.4101], ["N", 0.3333, 0.6667, 0.4101], ["N", 0.3333, 0.1667, 0.4101], ["N", 0.5, 0.5, 0.4101], ["N", 0.6667, 0.8333, 0.4101], ["N", 0.5, 0.0, 0.4101], ["N", 0.6667, 0.3333, 0.4101], ["N", 0.8333, 0.6667, 0.4101], ["N", 0.8333, 0.1667, 0.4101], ["Ga", 0.0, 0.5, 0.3692], ["Ga", 0.1667, 0.8333, 0.3692], ["Ga", 0.0, 0.0, 0.3692], ["Ga", 0.1667, 0.3333, 0.3692], ["Ga", 0.3333, 0.6667, 0.3692], ["Ga", 0.3333, 0.1667, 0.3692], ["Ga", 0.5, 0.5, 0.3692], ["Ga", 0.6667, 0.8333, 0.3692], ["Ga", 0.5, 0.0, 0.3692], ["Ga", 0.6667, 0.3333, 0.3692], ["Ga", 0.8333, 0.6667, 0.3692], ["Ga", 0.8333, 0.1667, 0.3692], ["N", 0.1667, 0.6667, 0.3558], ["N", 0.3333, 1.0, 0.3558], ["N", 0.1667, 0.1667, 0.3558], ["N", 0.3333, 0.5, 0.3558], ["N", 0.5, 0.8333, 0.3558], ["N", 0.5, 0.3333, 0.3558], ["N", 0.6667, 0.6667, 0.3558], ["N", 0.8333, 1.0, 0.3558], ["N", 0.6667, 0.1667, 0.3558], ["N", 0.8333, 0.5, 0.3558], ["N", 0.0, 0.8333, 0.3558], ["N", 1.0, 0.3333, 0.3558], ["H", 0.3333, 1.0, 0.3345], ["H", 0.1667, 0.1667, 0.3345], ["H", 0.3333, 0.5, 0.3345], ["H", 0.5, 0.8333, 0.3345], ["H", 0.6667, 0.6667, 0.3345], ["H", 0.6667, 0.1667, 0.3345], ["H", 0.8333, 0.5, 0.3345], ["H", 0.0, 0.8333, 0.3345], ["H", 1.0, 0.3333, 0.3345], ["Ga", 0.0012, 0.4991, 0.0067], ["Ga", 0.1602, 0.8358, 0.9969], ["Ga", 0.0062, 0.0094, 0.0027], ["Ga", 0.1734, 0.3446, 0.9982], ["Ga", 0.3386, 0.6677, 0.9971], ["Ga", 0.3345, 0.1659, 0.9981], ["Ga", 0.5019, 0.5001, 0.9993], ["Ga", 0.6853, 0.8341, 0.0014], ["Ga", 0.4965, 0.9948, 0.9983], ["Ga", 0.6653, 0.3235, 0.9977], ["Ga", 0.8291, 0.6561, 0.0034], ["Ga", 0.8356, 0.1654, 0.0018], ["N", 0.169, 0.6708, 0.0109], ["N", 0.329, 0.9951, 0.0124], ["N", 0.1739, 0.1766, 0.0131], ["N", 0.338, 0.5049, 0.0132], ["N", 0.509, 0.8323, 0.0115], ["N", 0.5031, 0.3325, 0.0123], ["N", 0.6664, 0.6609, 0.0151], ["N", 0.8386, 0.0028, 0.0156], ["N", 0.6646, 0.1604, 0.0133], ["N", 0.8301, 0.4894, 0.0144], ["N", 0.9972, 0.833, 0.0137], ["N", 0.0031, 0.3341, 0.0144], ["Ga", 0.1696, 0.6699, 0.0539], ["Ga", 0.333, 0.9998, 0.0533], ["Ga", 0.1691, 0.1692, 0.0539], ["Ga", 0.3342, 0.5007, 0.0536], ["Ga", 0.5015, 0.8336, 0.0531], ["Ga", 0.5004, 0.3332, 0.0532], ["Ga", 0.6654, 0.6655, 0.0551], ["Ga", 0.8336, 0.9999, 0.0555], ["Ga", 0.6656, 0.1658, 0.0538], ["Ga", 0.831, 0.4975, 0.0553], ["Ga", 0.0006, 0.8338, 0.0543], ["Ga", 0.0009, 0.3318, 0.0552], ["N", 0.0, 0.5, 0.0676], ["N", 0.1667, 0.8333, 0.0676], ["N", 0.0, 0.0, 0.0676], ["N", 0.1667, 0.3333, 0.0676], ["N", 0.3333, 0.6667, 0.0676], ["N", 0.3333, 0.1667, 0.0676], ["N", 0.5, 0.5, 0.0676], ["N", 0.6667, 0.8333, 0.0676], ["N", 0.5, 0.0, 0.0676], ["N", 0.6667, 0.3333, 0.0676], ["N", 0.8333, 0.6667, 0.0676], ["N", 0.8333, 0.1667, 0.0676], ["Ga", 0.0, 0.5, 0.1085], ["Ga", 0.1667, 0.8333, 0.1085], ["Ga", 0.0, 0.0, 0.1085], ["Ga", 0.1667, 0.3333, 0.1085], ["Ga", 0.3333, 0.6667, 0.1085], ["Ga", 0.3333, 0.1667, 0.1085], ["Ga", 0.5, 0.5, 0.1085], ["Ga", 0.6667, 0.8333, 0.1085], ["Ga", 0.5, 0.0, 0.1085], ["Ga", 0.6667, 0.3333, 0.1085], ["Ga", 0.8333, 0.6667, 0.1085], ["Ga", 0.8333, 0.1667, 0.1085], ["N", 0.1667, 0.6667, 0.1219], ["N", 0.3333, 1.0, 0.1219], ["N", 0.1667, 0.1667, 0.1219], ["N", 0.3333, 0.5, 0.1219], ["N", 0.5, 0.8333, 0.1219], ["N", 0.5, 0.3333, 0.1219], ["N", 0.6667, 0.6667, 0.1219], ["N", 0.8333, 1.0, 0.1219], ["N", 0.6667, 0.1667, 0.1219], ["N", 0.8333, 0.5, 0.1219], ["N", 0.0, 0.8333, 0.1219], ["N", 1.0, 0.3333, 0.1219], ["Ga", 0.1667, 0.6667, 0.1628], ["Ga", 0.3333, 1.0, 0.1628], ["Ga", 0.1667, 0.1667, 0.1628], ["Ga", 0.3333, 0.5, 0.1628], ["Ga", 0.5, 0.8333, 0.1628], ["Ga", 0.5, 0.3333, 0.1628], ["Ga", 0.6667, 0.6667, 0.1628], ["Ga", 0.8333, 1.0, 0.1628], ["Ga", 0.6667, 0.1667, 0.1628], ["Ga", 0.8333, 0.5, 0.1628], ["Ga", 0.0, 0.8333, 0.1628], ["Ga", 1.0, 0.3333, 0.1628], ["N", 0.0, 0.5, 0.1762], ["N", 0.1667, 0.8333, 0.1762], ["N", 0.0, 0.0, 0.1762], ["N", 0.1667, 0.3333, 0.1762], ["N", 0.3333, 0.6667, 0.1762], ["N", 0.3333, 0.1667, 0.1762], ["N", 0.5, 0.5, 0.1762], ["N", 0.6667, 0.8333, 0.1762], ["N", 0.5, 0.0, 0.1762], ["N", 0.6667, 0.3333, 0.1762], ["N", 0.8333, 0.6667, 0.1762], ["N", 0.8333, 0.1667, 0.1762], ["Ga", 0.0, 0.5, 0.2171], ["Ga", 0.1667, 0.8333, 0.2171], ["Ga", 0.0, 0.0, 0.2171], ["Ga", 0.1667, 0.3333, 0.2171], ["Ga", 0.3333, 0.6667, 0.2171], ["Ga", 0.3333, 0.1667, 0.2171], ["Ga", 0.5, 0.5, 0.2171], ["Ga", 0.6667, 0.8333, 0.2171], ["Ga", 0.5, 0.0, 0.2171], ["Ga", 0.6667, 0.3333, 0.2171], ["Ga", 0.8333, 0.6667, 0.2171], ["Ga", 0.8333, 0.1667, 0.2171], ["N", 0.1667, 0.6667, 0.2305], ["N", 0.3333, 1.0, 0.2305], ["N", 0.1667, 0.1667, 0.2305], ["N", 0.3333, 0.5, 0.2305], ["N", 0.5, 0.8333, 0.2305], ["N", 0.5, 0.3333, 0.2305], ["N", 0.6667, 0.6667, 0.2305], ["N", 0.8333, 1.0, 0.2305], ["N", 0.6667, 0.1667, 0.2305], ["N", 0.8333, 0.5, 0.2305], ["N", 0.0, 0.8333, 0.2305], ["N", 1.0, 0.3333, 0.2305], ["H", 0.3333, 1.0, 0.2518], ["H", 0.1667, 0.1667, 0.2518], ["H", 0.3333, 0.5, 0.2518], ["H", 0.5, 0.8333, 0.2518], ["H", 0.6667, 0.6667, 0.2518], ["H", 0.6667, 0.1667, 0.2518], ["H", 0.8333, 0.5, 0.2518], ["H", 0.0, 0.8333, 0.2518], ["H", 1.0, 0.3333, 0.2518], ["Ho", 0.8678, 0.831, 0.6433], ["Ta", 0.3328, 0.9183, 0.7102], ["Ta", 0.2485, 0.5801, 0.8192], ["O", 0.9624, 0.7144, 0.6695], ["Ho", 0.2212, 0.5906, 0.92], ["O", 0.0162, 0.0295, 0.7298], ["Ta", 0.5786, 0.3089, 0.704], ["Ho", 0.5585, 0.4946, 0.8336], ["Ho", 0.017, 0.1858, 0.6491], ["O", 0.8022, 0.2681, 0.856], ["O", 0.3426, 0.1659, 0.9602], ["O", 0.422, 0.652, 0.903], ["O", 0.7501, 0.8077, 0.7144], ["O", 0.8838, 0.1841, 0.6858], ["O", 0.7337, 0.3336, 0.6818], ["O", 0.6059, 0.9245, 0.7963], ["Ho", 0.5017, 0.7953, 0.6518], ["O", 0.211, 0.5161, 0.7833], ["O", 0.3233, 0.8007, 0.6808], ["O", 0.7523, 0.8174, 0.9654], ["O", 0.2643, 0.7596, 0.8001], ["O", 0.7769, 0.6317, 0.6214], ["O", 0.3435, 0.2174, 0.6225], ["O", 0.8517, 0.7966, 0.8564], ["Ta", 0.9712, 0.3227, 0.8784], ["O", 0.1169, 0.9532, 0.791], ["Ho", 0.3626, 0.4378, 0.7725], ["O", 0.4876, 0.6063, 0.6686], ["Ho", 0.7322, 0.8287, 0.7632], ["O", 0.7391, 0.4773, 0.8468], ["O", 0.6616, 0.9119, 0.917], ["O", 0.4522, 0.3652, 0.7271], ["O", 0.0481, 0.062, 0.906], ["Ho", 0.3564, 0.0769, 0.6506], ["Ho", 0.8709, 0.4312, 0.8186], ["O", 0.0775, 0.4675, 0.8384], ["Ho", 0.8338, 0.9478, 0.8883], ["O", 0.9067, 0.5213, 0.7769], ["Ho", 0.1494, 0.7013, 0.6486], ["O", 0.4382, 0.0392, 0.7898], ["O", 0.1194, 0.845, 0.9581], ["Ho", 0.8488, 0.5898, 0.8852], ["O", 0.8846, 0.9556, 0.8036], ["Ho", 0.6933, 0.1504, 0.6575], ["O", 0.5011, 0.0021, 0.6299], ["O", 0.5309, 0.0767, 0.9037], ["O", 0.6538, 0.949, 0.6828], ["Ho", 0.7246, 0.502, 0.7579], ["O", 0.6605, 0.4275, 0.9015], ["O", 0.2537, 0.2409, 0.7955], ["Ho", 0.5633, 0.2377, 0.8736], ["Ho", 0.8048, 0.4981, 0.6504], ["Ho", 0.5597, 0.5961, 0.7099], ["O", 0.8723, 0.1982, 0.9075], ["Ho", 0.6346, 0.1063, 0.7635], ["O", 0.9848, 0.1703, 0.8566], ["Ho", 0.515, 0.3454, 0.938], ["O", 0.0077, 0.0162, 0.6223], ["O", 0.4934, 0.0991, 0.6905], ["O", 0.853, 0.6418, 0.9656], ["O", 0.4597, 0.9406, 0.7367], ["O", 0.546, 0.6394, 0.7539], ["Ho", 0.3205, 0.1157, 0.8146], ["O", 0.6627, 0.3101, 0.6265], ["Ho", 0.6801, 0.1173, 0.9376], ["Ho", 0.2048, 0.198, 0.8772], ["O", 0.3507, 0.6772, 0.959], ["O", 0.7768, 0.0343, 0.7434], ["Ho", 0.3223, 0.9918, 0.9305], ["O", 0.7038, 0.5172, 0.7074], ["Ta", 0.9255, 0.8198, 0.9505], ["O", 0.6347, 0.2771, 0.7401], ["O", 0.2758, 0.8003, 0.9069], ["O", 0.5782, 0.4558, 0.7919], ["Ho", 0.7965, 0.0862, 0.8282], ["O", 0.9379, 0.9783, 0.6781], ["O", 0.4614, 0.0264, 0.8442], ["O", 0.8751, 0.7373, 0.7553], ["O", 0.841, 0.1738, 0.6253], ["O", 0.6633, 0.3005, 0.9596], ["O", 0.3703, 0.1957, 0.903], ["O", 0.1748, 0.3511, 0.6225], ["O", 0.2272, 0.0073, 0.6934], ["Ta", 0.9836, 0.8783, 0.8267], ["O", 0.9857, 0.7138, 0.8199], ["Ho", 0.5458, 0.712, 0.9404], ["O", 0.1596, 0.8091, 0.7308], ["Ho", 0.034, 0.1956, 0.9388], ["O", 0.1973, 0.3038, 0.6763], ["O", 0.1667, 0.38, 0.961], ["Ho", 0.9796, 0.831, 0.7113], ["O", 0.3793, 0.5199, 0.8216], ["O", 0.9858, 0.5223, 0.6266], ["O", 0.4477, 0.2974, 0.6749], ["O", 0.0138, 0.014, 0.964], ["O", 0.1419, 0.013, 0.8463], ["Ho", 0.4825, 0.8655, 0.8842], ["Ho", 0.0745, 0.7405, 0.7751], ["O", 0.387, 0.7487, 0.8418], ["Ta", 0.8192, 0.0116, 0.7045], ["O", 0.4213, 0.2835, 0.8473], ["Ho", 0.0649, 0.1191, 0.7723], ["O", 0.3152, 0.6738, 0.626], ["O", 0.6769, 0.9379, 0.8583], ["O", 0.1499, 0.3633, 0.8961], ["O", 0.1891, 0.8789, 0.6255], ["O", 0.4826, 0.988, 0.9602], ["O", 0.7819, 0.2269, 0.7975], ["O", 0.8539, 0.1584, 0.9645], ["O", 0.9906, 0.4975, 0.893], ["Ho", 0.2306, 0.2103, 0.7108], ["O", 0.8667, 0.7705, 0.9137], ["Ho", 0.3605, 0.4023, 0.6473], ["Ta", 0.4447, 0.9044, 0.8148], ["O", 0.5173, 0.5159, 0.9608], ["O", 0.1872, 0.2983, 0.7461], ["O", 0.6781, 0.8326, 0.6251]]}, "structure_after_r2scan": {"lattice_angstrom": [[9.567, 5.524, 0.0], [-9.567, 5.524, 0.0], [0.0, 0.0, 47.855]], "sites_fractional": [["Ga", 0.9963, 0.5019, 0.5884], ["Ga", 0.1691, 0.8435, 0.5874], ["Ga", 0.0003, 0.004, 0.5849], ["Ga", 0.1641, 0.3351, 0.5858], ["Ga", 0.3284, 0.67, 0.5879], ["Ga", 0.3317, 0.1745, 0.586], ["Ga", 0.5028, 0.5045, 0.5777], ["Ga", 0.6673, 0.8378, 0.587], ["Ga", 0.5, 0.0026, 0.5901], ["Ga", 0.6663, 0.3296, 0.5888], ["Ga", 0.8263, 0.66, 0.5849], ["Ga", 0.8333, 0.1686, 0.5873], ["N", 0.1632, 0.6709, 0.574], ["N", 0.3372, 0.0078, 0.5739], ["N", 0.1658, 0.1701, 0.5717], ["N", 0.3337, 0.5051, 0.5731], ["N", 0.4978, 0.8358, 0.5745], ["N", 0.5039, 0.3369, 0.5725], ["N", 0.6671, 0.6731, 0.5712], ["N", 0.8321, 0.0023, 0.5725], ["N", 0.6643, 0.1642, 0.5738], ["N", 0.8297, 0.4958, 0.5729], ["N", 0.9969, 0.832, 0.5736], ["N", 0.9987, 0.3381, 0.5734], ["Ga", 0.1653, 0.667, 0.533], ["Ga", 0.3348, 0.0007, 0.5329], ["Ga", 0.1665, 0.167, 0.5316], ["Ga", 0.3311, 0.5009, 0.5314], ["Ga", 0.4997, 0.8345, 0.5332], ["Ga", 0.5013, 0.3315, 0.5314], ["Ga", 0.669, 0.67, 0.5307], ["Ga", 0.8331, 0.0008, 0.5322], ["Ga", 0.666, 0.1655, 0.5331], ["Ga", 0.833, 0.4984, 0.5325], ["Ga", 0.0003, 0.8332, 0.5324], ["Ga", 0.9988, 0.334, 0.5326], ["N", 0.0, 0.5, 0.5187], ["N", 0.1667, 0.8333, 0.5187], ["N", 0.0, 0.0, 0.5187], ["N", 0.1667, 0.3333, 0.5187], ["N", 0.3333, 0.6667, 0.5187], ["N", 0.3333, 0.1667, 0.5187], ["N", 0.5, 0.5, 0.5187], ["N", 0.6667, 0.8333, 0.5187], ["N", 0.5, 0.0, 0.5187], ["N", 0.6667, 0.3333, 0.5187], ["N", 0.8333, 0.6667, 0.5187], ["N", 0.8333, 0.1667, 0.5187], ["Ga", 0.0, 0.5, 0.4778], ["Ga", 0.1667, 0.8333, 0.4778], ["Ga", 0.0, 0.0, 0.4778], ["Ga", 0.1667, 0.3333, 0.4778], ["Ga", 0.3333, 0.6667, 0.4778], ["Ga", 0.3333, 0.1667, 0.4778], ["Ga", 0.5, 0.5, 0.4778], ["Ga", 0.6667, 0.8333, 0.4778], ["Ga", 0.5, 0.0, 0.4778], ["Ga", 0.6667, 0.3333, 0.4778], ["Ga", 0.8333, 0.6667, 0.4778], ["Ga", 0.8333, 0.1667, 0.4778], ["N", 0.1667, 0.6667, 0.4644], ["N", 0.3333, 1.0, 0.4644], ["N", 0.1667, 0.1667, 0.4644], ["N", 0.3333, 0.5, 0.4644], ["N", 0.5, 0.8333, 0.4644], ["N", 0.5, 0.3333, 0.4644], ["N", 0.6667, 0.6667, 0.4644], ["N", 0.8333, 1.0, 0.4644], ["N", 0.6667, 0.1667, 0.4644], ["N", 0.8333, 0.5, 0.4644], ["N", 0.0, 0.8333, 0.4644], ["N", 1.0, 0.3333, 0.4644], ["Ga", 0.1667, 0.6667, 0.4235], ["Ga", 0.3333, 1.0, 0.4235], ["Ga", 0.1667, 0.1667, 0.4235], ["Ga", 0.3333, 0.5, 0.4235], ["Ga", 0.5, 0.8333, 0.4235], ["Ga", 0.5, 0.3333, 0.4235], ["Ga", 0.6667, 0.6667, 0.4235], ["Ga", 0.8333, 1.0, 0.4235], ["Ga", 0.6667, 0.1667, 0.4235], ["Ga", 0.8333, 0.5, 0.4235], ["Ga", 0.0, 0.8333, 0.4235], ["Ga", 1.0, 0.3333, 0.4235], ["N", 0.0, 0.5, 0.4101], ["N", 0.1667, 0.8333, 0.4101], ["N", 0.0, 0.0, 0.4101], ["N", 0.1667, 0.3333, 0.4101], ["N", 0.3333, 0.6667, 0.4101], ["N", 0.3333, 0.1667, 0.4101], ["N", 0.5, 0.5, 0.4101], ["N", 0.6667, 0.8333, 0.4101], ["N", 0.5, 0.0, 0.4101], ["N", 0.6667, 0.3333, 0.4101], ["N", 0.8333, 0.6667, 0.4101], ["N", 0.8333, 0.1667, 0.4101], ["Ga", 0.0, 0.5, 0.3692], ["Ga", 0.1667, 0.8333, 0.3692], ["Ga", 0.0, 0.0, 0.3692], ["Ga", 0.1667, 0.3333, 0.3692], ["Ga", 0.3333, 0.6667, 0.3692], ["Ga", 0.3333, 0.1667, 0.3692], ["Ga", 0.5, 0.5, 0.3692], ["Ga", 0.6667, 0.8333, 0.3692], ["Ga", 0.5, 0.0, 0.3692], ["Ga", 0.6667, 0.3333, 0.3692], ["Ga", 0.8333, 0.6667, 0.3692], ["Ga", 0.8333, 0.1667, 0.3692], ["N", 0.1667, 0.6667, 0.3558], ["N", 0.3333, 1.0, 0.3558], ["N", 0.1667, 0.1667, 0.3558], ["N", 0.3333, 0.5, 0.3558], ["N", 0.5, 0.8333, 0.3558], ["N", 0.5, 0.3333, 0.3558], ["N", 0.6667, 0.6667, 0.3558], ["N", 0.8333, 1.0, 0.3558], ["N", 0.6667, 0.1667, 0.3558], ["N", 0.8333, 0.5, 0.3558], ["N", 0.0, 0.8333, 0.3558], ["N", 1.0, 0.3333, 0.3558], ["H", 0.3333, 1.0, 0.3345], ["H", 0.1667, 0.1667, 0.3345], ["H", 0.3333, 0.5, 0.3345], ["H", 0.5, 0.8333, 0.3345], ["H", 0.6667, 0.6667, 0.3345], ["H", 0.6667, 0.1667, 0.3345], ["H", 0.8333, 0.5, 0.3345], ["H", 0.0, 0.8333, 0.3345], ["H", 1.0, 0.3333, 0.3345], ["Ga", 0.0007, 0.4975, 0.0063], ["Ga", 0.1585, 0.8346, 0.9966], ["Ga", 0.0049, 0.0069, 0.0024], ["Ga", 0.1717, 0.3424, 0.9977], ["Ga", 0.3389, 0.6661, 0.9969], ["Ga", 0.3334, 0.1631, 0.9983], ["Ga", 0.5013, 0.4972, 0.999], ["Ga", 0.684, 0.8325, 0.0008], ["Ga", 0.4953, 0.993, 0.9984], ["Ga", 0.6642, 0.3208, 0.9977], ["Ga", 0.8296, 0.6562, 0.0028], ["Ga", 0.8339, 0.1632, 0.0012], ["N", 0.1689, 0.6696, 0.0106], ["N", 0.3279, 0.9928, 0.0125], ["N", 0.1726, 0.1747, 0.0128], ["N", 0.337, 0.5022, 0.0129], ["N", 0.5083, 0.8306, 0.0115], ["N", 0.5023, 0.3303, 0.0123], ["N", 0.666, 0.6596, 0.0147], ["N", 0.8375, 0.0008, 0.0153], ["N", 0.6638, 0.1583, 0.0134], ["N", 0.8297, 0.4888, 0.014], ["N", 0.9969, 0.8317, 0.0138], ["N", 0.0018, 0.3322, 0.0141], ["Ga", 0.1696, 0.6699, 0.0537], ["Ga", 0.3327, 0.9994, 0.0533], ["Ga", 0.1688, 0.1691, 0.0537], ["Ga", 0.334, 0.5003, 0.0534], ["Ga", 0.5016, 0.8335, 0.053], ["Ga", 0.5002, 0.333, 0.0532], ["Ga", 0.6654, 0.6654, 0.0547], ["Ga", 0.8334, 0.9997, 0.0551], ["Ga", 0.6655, 0.1655, 0.0538], ["Ga", 0.8308, 0.4975, 0.055], ["Ga", 0.0005, 0.8337, 0.0543], ["Ga", 0.0007, 0.3315, 0.0549], ["N", 0.0, 0.5, 0.0676], ["N", 0.1667, 0.8333, 0.0676], ["N", 0.0, 0.0, 0.0676], ["N", 0.1667, 0.3333, 0.0676], ["N", 0.3333, 0.6667, 0.0676], ["N", 0.3333, 0.1667, 0.0676], ["N", 0.5, 0.5, 0.0676], ["N", 0.6667, 0.8333, 0.0676], ["N", 0.5, 0.0, 0.0676], ["N", 0.6667, 0.3333, 0.0676], ["N", 0.8333, 0.6667, 0.0676], ["N", 0.8333, 0.1667, 0.0676], ["Ga", 0.0, 0.5, 0.1085], ["Ga", 0.1667, 0.8333, 0.1085], ["Ga", 0.0, 0.0, 0.1085], ["Ga", 0.1667, 0.3333, 0.1085], ["Ga", 0.3333, 0.6667, 0.1085], ["Ga", 0.3333, 0.1667, 0.1085], ["Ga", 0.5, 0.5, 0.1085], ["Ga", 0.6667, 0.8333, 0.1085], ["Ga", 0.5, 0.0, 0.1085], ["Ga", 0.6667, 0.3333, 0.1085], ["Ga", 0.8333, 0.6667, 0.1085], ["Ga", 0.8333, 0.1667, 0.1085], ["N", 0.1667, 0.6667, 0.1219], ["N", 0.3333, 1.0, 0.1219], ["N", 0.1667, 0.1667, 0.1219], ["N", 0.3333, 0.5, 0.1219], ["N", 0.5, 0.8333, 0.1219], ["N", 0.5, 0.3333, 0.1219], ["N", 0.6667, 0.6667, 0.1219], ["N", 0.8333, 1.0, 0.1219], ["N", 0.6667, 0.1667, 0.1219], ["N", 0.8333, 0.5, 0.1219], ["N", 0.0, 0.8333, 0.1219], ["N", 1.0, 0.3333, 0.1219], ["Ga", 0.1667, 0.6667, 0.1628], ["Ga", 0.3333, 1.0, 0.1628], ["Ga", 0.1667, 0.1667, 0.1628], ["Ga", 0.3333, 0.5, 0.1628], ["Ga", 0.5, 0.8333, 0.1628], ["Ga", 0.5, 0.3333, 0.1628], ["Ga", 0.6667, 0.6667, 0.1628], ["Ga", 0.8333, 1.0, 0.1628], ["Ga", 0.6667, 0.1667, 0.1628], ["Ga", 0.8333, 0.5, 0.1628], ["Ga", 0.0, 0.8333, 0.1628], ["Ga", 1.0, 0.3333, 0.1628], ["N", 0.0, 0.5, 0.1762], ["N", 0.1667, 0.8333, 0.1762], ["N", 0.0, 0.0, 0.1762], ["N", 0.1667, 0.3333, 0.1762], ["N", 0.3333, 0.6667, 0.1762], ["N", 0.3333, 0.1667, 0.1762], ["N", 0.5, 0.5, 0.1762], ["N", 0.6667, 0.8333, 0.1762], ["N", 0.5, 0.0, 0.1762], ["N", 0.6667, 0.3333, 0.1762], ["N", 0.8333, 0.6667, 0.1762], ["N", 0.8333, 0.1667, 0.1762], ["Ga", 0.0, 0.5, 0.2171], ["Ga", 0.1667, 0.8333, 0.2171], ["Ga", 0.0, 0.0, 0.2171], ["Ga", 0.1667, 0.3333, 0.2171], ["Ga", 0.3333, 0.6667, 0.2171], ["Ga", 0.3333, 0.1667, 0.2171], ["Ga", 0.5, 0.5, 0.2171], ["Ga", 0.6667, 0.8333, 0.2171], ["Ga", 0.5, 0.0, 0.2171], ["Ga", 0.6667, 0.3333, 0.2171], ["Ga", 0.8333, 0.6667, 0.2171], ["Ga", 0.8333, 0.1667, 0.2171], ["N", 0.1667, 0.6667, 0.2305], ["N", 0.3333, 1.0, 0.2305], ["N", 0.1667, 0.1667, 0.2305], ["N", 0.3333, 0.5, 0.2305], ["N", 0.5, 0.8333, 0.2305], ["N", 0.5, 0.3333, 0.2305], ["N", 0.6667, 0.6667, 0.2305], ["N", 0.8333, 1.0, 0.2305], ["N", 0.6667, 0.1667, 0.2305], ["N", 0.8333, 0.5, 0.2305], ["N", 0.0, 0.8333, 0.2305], ["N", 1.0, 0.3333, 0.2305], ["H", 0.3333, 1.0, 0.2518], ["H", 0.1667, 0.1667, 0.2518], ["H", 0.3333, 0.5, 0.2518], ["H", 0.5, 0.8333, 0.2518], ["H", 0.6667, 0.6667, 0.2518], ["H", 0.6667, 0.1667, 0.2518], ["H", 0.8333, 0.5, 0.2518], ["H", 0.0, 0.8333, 0.2518], ["H", 1.0, 0.3333, 0.2518], ["Ho", 0.8577, 0.8255, 0.6443], ["Ta", 0.329, 0.9116, 0.7104], ["Ta", 0.25, 0.5775, 0.8179], ["O", 0.9613, 0.7143, 0.6693], ["Ho", 0.2186, 0.5744, 0.9205], ["O", 0.0131, 0.0263, 0.7303], ["Ta", 0.5775, 0.3019, 0.7039], ["Ho", 0.5521, 0.4793, 0.8335], ["Ho", 0.015, 0.1786, 0.6496], ["O", 0.7998, 0.2637, 0.8556], ["O", 0.3399, 0.1556, 0.9606], ["O", 0.4171, 0.638, 0.9029], ["O", 0.7485, 0.8032, 0.7136], ["O", 0.881, 0.1806, 0.685], ["O", 0.7313, 0.3262, 0.6814], ["O", 0.6007, 0.9256, 0.7973], ["Ho", 0.4968, 0.7883, 0.6522], ["O", 0.2284, 0.5214, 0.7814], ["O", 0.321, 0.7944, 0.6809], ["O", 0.7485, 0.8146, 0.9644], ["O", 0.2568, 0.7546, 0.8001], ["O", 0.7749, 0.629, 0.6219], ["O", 0.3435, 0.2136, 0.6232], ["O", 0.8468, 0.8187, 0.854], ["Ta", 0.9635, 0.309, 0.878], ["O", 0.1175, 0.9569, 0.7903], ["Ho", 0.3668, 0.4327, 0.773], ["O", 0.4853, 0.6006, 0.6688], ["Ho", 0.7457, 0.8291, 0.7613], ["O", 0.74, 0.4804, 0.8485], ["O", 0.6502, 0.9009, 0.9167], ["O", 0.455, 0.361, 0.7273], ["O", 0.0379, 0.0462, 0.907], ["Ho", 0.3544, 0.0717, 0.6512], ["Ho", 0.8634, 0.4262, 0.8189], ["O", 0.0745, 0.4619, 0.8358], ["Ho", 0.8251, 0.9472, 0.8875], ["O", 0.8976, 0.5207, 0.778], ["Ho", 0.1471, 0.7002, 0.6491], ["O", 0.4334, 0.0372, 0.7895], ["O", 0.1155, 0.8438, 0.9579], ["Ho", 0.8398, 0.5646, 0.8882], ["O", 0.8829, 0.9596, 0.8013], ["Ho", 0.6925, 0.1476, 0.6566], ["O", 0.5001, 0.001, 0.6301], ["O", 0.5174, 0.058, 0.904], ["O", 0.6515, 0.9456, 0.6817], ["Ho", 0.7151, 0.4978, 0.7582], ["O", 0.6558, 0.3992, 0.9031], ["O", 0.2503, 0.242, 0.7967], ["Ho", 0.5469, 0.218, 0.8746], ["Ho", 0.8047, 0.4981, 0.6514], ["Ho", 0.561, 0.5903, 0.71], ["O", 0.8631, 0.182, 0.9068], ["Ho", 0.6292, 0.1014, 0.7642], ["O", 0.9766, 0.1579, 0.8568], ["Ho", 0.508, 0.3316, 0.9385], ["O", 1.0, 0.0064, 0.6229], ["O", 0.4904, 0.0941, 0.6907], ["O", 0.853, 0.6444, 0.965], ["O", 0.4559, 0.9372, 0.737], ["O", 0.5712, 0.6247, 0.7554], ["Ho", 0.3184, 0.1152, 0.8147], ["O", 0.6671, 0.3109, 0.6267], ["Ho", 0.671, 0.1047, 0.9369], ["Ho", 0.1969, 0.1834, 0.8783], ["O", 0.3535, 0.6686, 0.9589], ["O", 0.7672, 0.028, 0.7424], ["Ho", 0.3177, 0.9794, 0.9308], ["O", 0.7, 0.5118, 0.7049], ["Ta", 0.9215, 0.8193, 0.9487], ["O", 0.6373, 0.2759, 0.74], ["O", 0.2703, 0.7842, 0.9087], ["O", 0.5694, 0.4262, 0.7929], ["Ho", 0.7902, 0.0788, 0.8272], ["O", 0.9379, 0.9766, 0.6784], ["O", 0.4462, 0.0216, 0.8442], ["O", 0.8789, 0.7353, 0.7539], ["O", 0.8418, 0.1691, 0.6254], ["O", 0.6565, 0.2901, 0.9599], ["O", 0.3626, 0.181, 0.9035], ["O", 0.1732, 0.344, 0.6233], ["O", 0.2237, 0.0015, 0.6937], ["Ta", 0.9819, 0.8841, 0.8258], ["O", 0.9766, 0.7174, 0.8191], ["Ho", 0.5435, 0.7007, 0.9397], ["O", 0.1568, 0.8048, 0.731], ["Ho", 0.0254, 0.1883, 0.9383], ["O", 0.1935, 0.2972, 0.677], ["O", 0.1592, 0.3738, 0.9604], ["Ho", 0.983, 0.8323, 0.7108], ["O", 0.3859, 0.5222, 0.8215], ["O", 0.9842, 0.5237, 0.627], ["O", 0.4386, 0.2867, 0.6756], ["O", 0.0085, 0.0111, 0.9638], ["O", 0.1428, 0.0128, 0.8461], ["Ho", 0.4722, 0.8507, 0.8847], ["Ho", 0.0665, 0.7381, 0.7753], ["O", 0.3802, 0.7443, 0.8418], ["Ta", 0.815, 0.0091, 0.704], ["O", 0.4148, 0.2753, 0.8487], ["Ho", 0.0677, 0.12, 0.7724], ["O", 0.3125, 0.6739, 0.6261], ["O", 0.6668, 0.9462, 0.859], ["O", 0.142, 0.3469, 0.8968], ["O", 0.1923, 0.8775, 0.6259], ["O", 0.478, 0.9808, 0.9604], ["O", 0.7742, 0.2232, 0.798], ["O", 0.8467, 0.1527, 0.9638], ["O", 0.9872, 0.4841, 0.894], ["Ho", 0.2327, 0.2058, 0.7109], ["O", 0.8523, 0.7554, 0.9126], ["Ho", 0.3564, 0.3944, 0.6486], ["Ta", 0.4367, 0.9017, 0.815], ["O", 0.5159, 0.5063, 0.9604], ["O", 0.1953, 0.2956, 0.7461], ["O", 0.6717, 0.8267, 0.6253]]}, "definitions": "The barrier for holes is the channel's valence edge less the insulator's, and that for electrons is the insulator's conduction edge less the channel's. By our own rule, the glass's valence edge passes over one filled level for every 20 anions, which in oxides usually puts it 0.2 to 0.7 eV under the highest, and with nitrogen can put it further. Its conduction edge passes over up to as many empty levels that are spread over fewer than ten atoms.", "notes_on_the_results": {"known_limit": "Against 12 measured cases on GaN and SiC, ten of this method's conduction edges were within about 0.8 eV, as often high as low. MgO's was about 3 eV too low, and that of an oxide of Al and Ti 1.5 eV too high. So a change in the barrier for electrons between insulators was no better than predicting none. Where our DFT code holds a lanthanide's 4f shell in the core, it uses pslibrary's PAW files with an added f projector. That projector was set by agreement with VASP, so a repeat in VASP isn't wholly independent. "}, "run_times": ["r²SCAN and HSE06 on the channel's crystal in our DFT code (4 atoms): 11 s on 16 vCPUs (Intel Xeon).", "melt, quench and vibrations of the glass with PET-MAD, 6 runs (97 atoms): 1,754 to 2,064 s each on 4 vCPUs (AMD EPYC).", "r²SCAN relaxation of the glass in our DFT code, 6 runs (97 atoms): 87 to 272 s each on 16 vCPUs (AMD EPYC).", "levels of the glass in our DFT code, once with HSE06 and twice with dielectric-dependent PBE0, 6 runs (97 atoms): 202 to 281 s each on 16 vCPUs (AMD EPYC).", "melt and quench of the insulator on the channel with PET-MAD, 10 runs (285 atoms): 1,147 to 1,678 s each on 16 vCPUs (AMD EPYC).", "r²SCAN relaxation of the stack in our DFT code, 10 runs (375 atoms): 529 to 1,719 s each on 16 vCPUs (AMD EPYC, Intel Xeon)."]}